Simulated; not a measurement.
{"subject": "A step of wet etching: the Si–N bond of Si(OH)₃–NH₂, attacked in water by F⁻ with NH₄⁺, with 3 further water molecules", "context": "The cluster is a free molecule that stands for one site of silicon nitride, with no lattice to hold it. The etchant is met in ammonium fluoride. Clusters and etchants are crossed systematically, so this needn't be a workable etch, and one step's rate isn't a film's etch rate.", "cluster_smiles": "O[Si:1](O)(O)[NH2:2]", "etchant_smiles": "[F-:3].[NH4+]", "numbered_atoms": "1 is the centre, 2 leaves it, and 3 or an atom like it attacks. Protons on N, O, S and halogens are free to move, so the names are of the starting forms.", "total_charge": 0, "method": {"search": "A learned potential (OrbMol-v2), with a correction for the solvent that we fitted to DFT, searched at random for the complexes, intermediates and saddles, with protons passing directly or by way of the other molecules. It kept only paths on which the named etchant breaks the named bond, though a water may bind the centre too, and which leave the cluster's other bonds whole. So an attack by another of the molecules, on another bond or on a capping group may be faster. Most of that search ran on a quicker network that we taught to copy the potential, which then refined the lowest. All structures are closed shells, so no path by way of radicals, or of the solid's own electrons and holes, was searched.", "structures_and_vibrations": "B3LYP-D4 in PySCF, in a C-PCM continuum of water with SMD's radii (but at least 2 Å for metals), then converged the lowest candidates, followed each saddle downhill to both its ends by relaxations in short steps, and gave the vibrations, by differences of its forces. Its basis is def2-SVP on H to F, and def2-TZVP on heavier atoms without the main groups' f functions, with diffuse functions on N, chalcogens and halogens. Every structure, vibration and energy here is from DFT or beyond. ", "energies": "Final energies are single points by PySCF, in the def2-TZVPD basis with density fitting, in SMD's continuum of water at 25 °C, with SMD18's radii for Br and I and at least 2 Å for each metal. Elements past Kr have def2's scalar-relativistic core potentials, and there is no other relativity, no spin–orbit coupling and no counterpoise correction. The second continuum is C-PCM, with 1.2 times the van der Waals radii (1.32 Å for H, and at least 2.4 Å for metals) and no surface tensions. The values in a vacuum are on the same structures. There most ions with two or more negative charges don't bind their last electrons, which only the basis holds in. CCSD(T) is a composite estimate of its basis limit in a vacuum, with ωB97M-V's solvation energy added: Hartree–Fock in quadruple zeta, MP2's correlation extrapolated from triple and quadruple zeta (both by PySCF), and Psi4's DLPNO-CCSD(T) less its local MP2 in triple zeta, with its normal cut-offs, but for a tight one on pairs and looser ones on triples. The bases are jun-cc-pV(n+d)Z for H, B to F and Al to Cl, cc-pwCVnZ for the d block, and aug-cc-pwCVnZ less its highest diffuse shell for the heavier p block, with core potentials from Cu on. The d block's outer cores and the heavier p block's d shells are correlated, and other cores are frozen. On 14 small reactions of ours, the local approximation was 0.014 eV (0.6% of their mean size) from canonical CCSD(T) on average, and at most 0.04 eV (3%), and bound every complex a little too weakly.", "charges_and_bond_orders": "Charges, Wiberg's bond orders (both in intrinsic atomic orbitals) and frontier levels are ωB97M-V's in SMD. Atoms are numbered by their lines in that point's own structure, and angles are in degrees.", "free_energies": "A free energy adds to each method's energy the zero-point and thermal terms of a rigid rotor and harmonic oscillator, with Grimme's free-rotor entropy for soft modes, at 1 mol/L. Each state is the lowest arrangement that was found for it, with no symmetry number or entropy of conformers, so values are for one bond. Changes of conformer and of hydrogen bonds, the moves of protons away from an intermediate's centre or within the reactants' and products' complexes, and a metal's uptake of water are all taken to be fast.", "barriers_and_rates": "The barrier is the largest rise in free energy along the path, from the separate reactants, their complex, or any intermediate that is reached before that rise's top. B3LYP-D4, with estimated thermal terms, judges which minima off the path are so reached. But where such a minimum seemed deep enough to raise the barrier, and its way in lay within about 30 kJ/mol of that top, ωB97M-V at 25 °C settles it for all methods. Every method's barrier is along the path that is lowest by ωB97M-V, which needn't be its own lowest. Rates are Eyring's, with no tunnelling or recrossing. The continuum is that of pure water at 25 °C at every temperature, which is a rough stand-in for a hot or concentrated bath, and its own entropy is counted in the energy. Bringing molecules together costs a gas's entropy here, so a barrier from the separate reactants probably grows too fast with temperature, by roughly 15 kJ/mol in 100 K, and these rates give no reliable activation energy."}, "known_errors": "These calculations missed their check against measurements, in every method. On 31 measured rates of molecules in water, ωB97M-V's barriers are 13 kJ/mol (17%) off on average, which is over a hundredfold in rate. It orders 49 of 53 clearly different pairs of molecules' rates rightly, but its differences are about as far off as the measured ones are large. Against 19 etch rates of Si, Ge and their compounds, each taken as one site's barrier, it's 27 kJ/mol (30%) off, and orders only 16 of 21 clear pairs rightly, so it doesn't predict selectivities. Its 22 activation energies are 30 kJ/mol (51%) too low on average. No molecule tested an oxidation, fluoride's attack on Si, or any bond of Si or Ge but Si–O, and nothing tested HfO₂, ZrO₂, a low-k film or any III–V compound but AlN. For Si–N bonds, ωB97M-V's barriers are 38 kJ/mol (40%) too low on average against six etch rates of silicon nitride, and they wrongly make it faster than silica in dilute HF. In our own tests, three new searches in place of the one, with an earlier and less thorough way of following them up, moved 102 barriers by 4 kJ/mol (6%) on average, 13 of them by over 10, and by at most 26. Converging and vibrating the structures again in a triple-zeta basis on every atom moved 21 smaller cases' barriers by 1.2 kJ/mol (1.4%) on average, and by at most 4. The forces leave out the grid's response. Adding it, on a finer grid, moved 34 structures' free energies by 0.3 kJ/mol on average (0.4% of a typical barrier), and by at most 3.", "separate_reactants": {"about": "The zero of every level is the cluster alone at 1 mol/L, and the etchant together with its waters at 1 mol/L, each in the continuum. That leaves out the coming together of F⁻ and NH₄⁺ from a dilute bath, whose free energy is −6 kJ/mol by ωB97M-V at 1 mol/L, from three waters round each. The etchant's waters are arranged as in a further search, for forms with fewer hydrogen bonds, whose softer vibrations lower the free energy. ", "cluster": {"centre": "Si2", "centre's_charge": 1.91, "centre's_neighbours": [{"atoms": "Si2–N1", "group": "NH₂, which leaves", "length_ang": 1.694, "bond_order": 0.83, "charge": -1.07, "hydrogen_bonds_accepted": 0}, {"atoms": "Si2–O3", "group": "OH", "length_ang": 1.649, "bond_order": 0.73, "charge": -0.92, "hydrogen_bonds_accepted": 0, "angle_from_the_leaving_atom": 118}, {"atoms": "Si2–O4", "group": "OH", "length_ang": 1.646, "bond_order": 0.74, "charge": -0.92, "hydrogen_bonds_accepted": 0, "angle_from_the_leaving_atom": 104}, {"atoms": "Si2–O5", "group": "OH", "length_ang": 1.644, "bond_order": 0.73, "charge": -0.92, "hydrogen_bonds_accepted": 0, "angle_from_the_leaving_atom": 111}], "highest_filled_eV": -10.012, "lowest_empty_eV": 0.642}, "etchant_with_its_waters": {"molecules": "F⁻ + NH₄⁺ + 3 H₂O", "highest_filled_eV": -11.274, "imaginary_modes_counted_as_real_per_cm": ["50i", "33i", "23i", "15i"]}}, "mechanism": "associative: the centre takes a new group, and the bond breaks afterwards", "lowest_path_found": [{"point": "the reactants' complex", "molecules": "SiH₅NO₃ + F⁻ + NH₄⁺ + 3 H₂O", "free_energy_at_25_C_kJ_per_mol": {"ωB97M-V": 37.9, "PBE0-D3(BJ)": 22.9, "r²SCAN-D4": 20.1, "LC-ωPBE-D3(BJ)": 37.1, "CCSD(T)": 41.1, "ωB97M-V in C-PCM": 30.2}, "energy_without_thermal_terms_by_ωB97M-V_kJ_per_mol": -51.1, "centre": "Si2", "centre's_charge": 1.87, "centre's_neighbours": [{"atoms": "Si2–N5", "group": "NH₃, which leaves", "length_ang": 1.856, "bond_order": 0.5, "charge": -0.82, "hydrogen_bonds_accepted": 0}, {"atoms": "Si2–O1", "group": "OH", "length_ang": 1.631, "bond_order": 0.77, "charge": -0.94, "hydrogen_bonds_accepted": 0, "angle_from_the_leaving_atom": 105}, {"atoms": "Si2–O3", "group": "O", "length_ang": 1.575, "bond_order": 1.0, "charge": -1.09, "hydrogen_bonds_accepted": 2, "angle_from_the_leaving_atom": 106}, {"atoms": "Si2–O4", "group": "OH", "length_ang": 1.633, "bond_order": 0.77, "charge": -0.94, "hydrogen_bonds_accepted": 0, "angle_from_the_leaving_atom": 103}]}, {"point": "saddle 1", "what": "Between the two ends of its descents, Si2–F6 forms and H16 moves from N7 to O3.", "unstable_mode_per_cm": "187i", "that_mode_mostly_changes": ["Si2–F6"], "free_energy_at_25_C_kJ_per_mol": {"ωB97M-V": 52.7, "PBE0-D3(BJ)": 51.8, "r²SCAN-D4": 40.2, "LC-ωPBE-D3(BJ)": 58.1, "CCSD(T)": 59.2, "ωB97M-V in C-PCM": 55.9}, "energy_without_thermal_terms_by_ωB97M-V_kJ_per_mol": -32.7, "centre": "Si2", "centre's_charge": 1.85, "centre's_neighbours": [{"atoms": "Si2–N5", "group": "NH₃, which leaves", "length_ang": 1.897, "bond_order": 0.46, "charge": -0.78, "hydrogen_bonds_accepted": 0}, {"atoms": "Si2–O1", "group": "OH", "length_ang": 1.646, "bond_order": 0.75, "charge": -0.93, "hydrogen_bonds_accepted": 0, "angle_from_the_leaving_atom": 93}, {"atoms": "Si2–O3", "group": "O", "length_ang": 1.583, "bond_order": 0.96, "charge": -1.09, "hydrogen_bonds_accepted": 2, "angle_from_the_leaving_atom": 100}, {"atoms": "Si2–O4", "group": "OH", "length_ang": 1.657, "bond_order": 0.72, "charge": -0.93, "hydrogen_bonds_accepted": 0, "angle_from_the_leaving_atom": 92}, {"atoms": "Si2–F6", "group": "F", "length_ang": 2.296, "bond_order": 0.19, "charge": -0.67, "hydrogen_bonds_accepted": 2, "angle_from_the_leaving_atom": 170}], "other_changing_bonds": [{"atoms": "O3–H16", "length_ang": 1.507, "bond_order": 0.2}, {"atoms": "N7–H16", "length_ang": 1.099, "bond_order": 0.66}]}, {"point": "intermediate 1", "what": "an adduct", "molecules": "SiH₆NO₃F + NH₃ + 3 H₂O", "free_energy_at_25_C_kJ_per_mol": {"ωB97M-V": -5.6, "PBE0-D3(BJ)": -4.7, "r²SCAN-D4": -10.2, "LC-ωPBE-D3(BJ)": 0.0, "CCSD(T)": -6.4, "ωB97M-V in C-PCM": -9.0}, "energy_without_thermal_terms_by_ωB97M-V_kJ_per_mol": -86.9, "centre": "Si2", "centre's_charge": 1.9, "centre's_neighbours": [{"atoms": "Si2–N5", "group": "NH₃, which leaves", "length_ang": 1.963, "bond_order": 0.42, "charge": -0.76, "hydrogen_bonds_accepted": 0}, {"atoms": "Si2–O1", "group": "OH", "length_ang": 1.661, "bond_order": 0.7, "charge": -0.9, "hydrogen_bonds_accepted": 2, "angle_from_the_leaving_atom": 88}, {"atoms": "Si2–O3", "group": "OH", "length_ang": 1.679, "bond_order": 0.68, "charge": -0.9, "hydrogen_bonds_accepted": 1, "angle_from_the_leaving_atom": 86}, {"atoms": "Si2–O4", "group": "OH", "length_ang": 1.67, "bond_order": 0.71, "charge": -0.92, "hydrogen_bonds_accepted": 0, "angle_from_the_leaving_atom": 86}, {"atoms": "Si2–F6", "group": "F", "length_ang": 1.706, "bond_order": 0.52, "charge": -0.64, "hydrogen_bonds_accepted": 0, "angle_from_the_leaving_atom": 178}]}, {"point": "saddle 2", "what": "Between the two ends of its descents, Si2–N5 breaks.", "unstable_mode_per_cm": "102i", "that_mode_mostly_changes": ["Si2–N5"], "free_energy_at_25_C_kJ_per_mol": {"ωB97M-V": 8.5, "PBE0-D3(BJ)": 9.6, "r²SCAN-D4": 1.8, "LC-ωPBE-D3(BJ)": 21.1, "CCSD(T)": 8.9, "ωB97M-V in C-PCM": -4.8}, "energy_without_thermal_terms_by_ωB97M-V_kJ_per_mol": -59.9, "centre": "Si2", "centre's_charge": 1.95, "centre's_neighbours": [{"atoms": "Si2–N5", "group": "NH₃, which leaves", "length_ang": 2.705, "bond_order": 0.13, "charge": -0.84, "hydrogen_bonds_accepted": 0}, {"atoms": "Si2–O1", "group": "OH", "length_ang": 1.646, "bond_order": 0.73, "charge": -0.92, "hydrogen_bonds_accepted": 0, "angle_from_the_leaving_atom": 79}, {"atoms": "Si2–O3", "group": "OH", "length_ang": 1.622, "bond_order": 0.79, "charge": -0.94, "hydrogen_bonds_accepted": 0, "angle_from_the_leaving_atom": 83}, {"atoms": "Si2–O4", "group": "OH", "length_ang": 1.626, "bond_order": 0.76, "charge": -0.93, "hydrogen_bonds_accepted": 1, "angle_from_the_leaving_atom": 78}, {"atoms": "Si2–F6", "group": "F", "length_ang": 1.638, "bond_order": 0.57, "charge": -0.62, "hydrogen_bonds_accepted": 0, "angle_from_the_leaving_atom": 176}]}, {"point": "the products' complex", "molecules": "SiH₂O₃F⁻ + NH₃ + NH₄⁺ + 3 H₂O", "free_energy_at_25_C_kJ_per_mol": {"ωB97M-V": -6.8, "PBE0-D3(BJ)": -16.6, "r²SCAN-D4": -22.0, "LC-ωPBE-D3(BJ)": -0.6, "CCSD(T)": -7.0, "ωB97M-V in C-PCM": -12.3}, "energy_without_thermal_terms_by_ωB97M-V_kJ_per_mol": -86.2, "centre": "Si2", "centre's_charge": 1.92, "centre's_neighbours": [{"atoms": "Si2–N5", "group": "NH₃, which leaves", "length_ang": 3.75, "bond_order": 0, "charge": -0.82, "hydrogen_bonds_accepted": 1}, {"atoms": "Si2–O1", "group": "O", "length_ang": 1.586, "bond_order": 0.95, "charge": -1.09, "hydrogen_bonds_accepted": 2}, {"atoms": "Si2–O3", "group": "OH", "length_ang": 1.635, "bond_order": 0.76, "charge": -0.97, "hydrogen_bonds_accepted": 0}, {"atoms": "Si2–O4", "group": "OH", "length_ang": 1.649, "bond_order": 0.73, "charge": -0.96, "hydrogen_bonds_accepted": 0}, {"atoms": "Si2–F6", "group": "F", "length_ang": 1.635, "bond_order": 0.58, "charge": -0.61, "hydrogen_bonds_accepted": 0}], "imaginary_modes_counted_as_real_per_cm": ["30i"]}], "barrier": {"at_25_C_kJ_per_mol": {"ωB97M-V": 52.7, "PBE0-D3(BJ)": 51.8, "r²SCAN-D4": 40.2, "LC-ωPBE-D3(BJ)": 58.1, "CCSD(T)": 59.2, "ωB97M-V in C-PCM": 55.9}, "range_over_the_methods_kJ_per_mol": 19.0, "that_range_as_percent_of_ωB97M-V's_barrier": 36, "by_ωB97M-V_it_runs": "from the separate reactants to saddle 1", "its_parts_by_ωB97M-V_kJ_per_mol": {"energy_in_a_vacuum": -81.2, "the_continuum": 48.5, "zero_point_energy": 22.0, "thermal_enthalpy": -8.1, "minus_T_times_entropy": 71.5}, "the_same_rise_by_the_structures'_B3LYP-D4_kJ_per_mol": 53.3}, "rates": [{"celsius": 25, "barrier_by_ωB97M-V_kJ_per_mol": 52.7, "log10_of_the_rate_per_second_with_1_mol_per_L_of_etchant_with_its_parts_together": {"ωB97M-V": 3.6, "PBE0-D3(BJ)": 3.7, "r²SCAN-D4": 5.7, "LC-ωPBE-D3(BJ)": 2.6, "CCSD(T)": 2.4, "ωB97M-V in C-PCM": 3.0}}, {"celsius": 80, "barrier_by_ωB97M-V_kJ_per_mol": 65.3, "log10_of_the_rate_per_second_with_1_mol_per_L_of_etchant_with_its_parts_together": {"ωB97M-V": 3.2, "PBE0-D3(BJ)": 3.3, "r²SCAN-D4": 5.1, "LC-ωPBE-D3(BJ)": 2.4, "CCSD(T)": 2.3, "ωB97M-V in C-PCM": 2.7}}], "another_path": {"mechanism": "associative: the centre takes a new group, and the bond breaks afterwards", "points": ["the reactants' complex", {"point": "saddle 3", "what": "Between the two ends of its descents, Si2–F6 forms.", "unstable_mode_per_cm": "162i", "that_mode_mostly_changes": ["Si2–F6"], "free_energy_at_25_C_kJ_per_mol": {"ωB97M-V": 53.1, "PBE0-D3(BJ)": 53.3, "r²SCAN-D4": 48.9, "LC-ωPBE-D3(BJ)": 61.0, "CCSD(T)": 59.1, "ωB97M-V in C-PCM": 46.2}, "energy_without_thermal_terms_by_ωB97M-V_kJ_per_mol": -30.6, "centre": "Si2", "centre's_charge": 1.87, "centre's_neighbours": [{"atoms": "Si2–N5", "group": "NH₂, which leaves", "length_ang": 1.73, "bond_order": 0.75, "charge": -1.03, "hydrogen_bonds_accepted": 1}, {"atoms": "Si2–O1", "group": "OH", "length_ang": 1.652, "bond_order": 0.75, "charge": -0.92, "hydrogen_bonds_accepted": 0, "angle_from_the_leaving_atom": 121}, {"atoms": "Si2–O3", "group": "OH", "length_ang": 1.682, "bond_order": 0.67, "charge": -0.94, "hydrogen_bonds_accepted": 0, "angle_from_the_leaving_atom": 97}, {"atoms": "Si2–O4", "group": "OH", "length_ang": 1.674, "bond_order": 0.68, "charge": -0.89, "hydrogen_bonds_accepted": 1, "angle_from_the_leaving_atom": 118}, {"atoms": "Si2–F6", "group": "F", "length_ang": 2.217, "bond_order": 0.21, "charge": -0.66, "hydrogen_bonds_accepted": 2, "angle_from_the_leaving_atom": 81}]}, {"point": "intermediate 2", "what": "an adduct", "molecules": "SiH₅NO₃F⁻ + NH₄⁺ + 3 H₂O", "free_energy_at_25_C_kJ_per_mol": {"ωB97M-V": 40.2, "PBE0-D3(BJ)": 37.8, "r²SCAN-D4": 34.9, "LC-ωPBE-D3(BJ)": 47.4, "CCSD(T)": 43.1, "ωB97M-V in C-PCM": 29.0}, "energy_without_thermal_terms_by_ωB97M-V_kJ_per_mol": -51.2, "centre": "Si2", "centre's_charge": 1.87, "centre's_neighbours": [{"atoms": "Si2–N5", "group": "NH₂, which leaves", "length_ang": 1.752, "bond_order": 0.72, "charge": -1.02, "hydrogen_bonds_accepted": 1}, {"atoms": "Si2–O1", "group": "OH", "length_ang": 1.69, "bond_order": 0.69, "charge": -0.93, "hydrogen_bonds_accepted": 0, "angle_from_the_leaving_atom": 125}, {"atoms": "Si2–O3", "group": "OH", "length_ang": 1.753, "bond_order": 0.56, "charge": -0.92, "hydrogen_bonds_accepted": 1, "angle_from_the_leaving_atom": 90}, {"atoms": "Si2–O4", "group": "OH", "length_ang": 1.706, "bond_order": 0.64, "charge": -0.89, "hydrogen_bonds_accepted": 1, "angle_from_the_leaving_atom": 119}, {"atoms": "Si2–F6", "group": "F", "length_ang": 1.767, "bond_order": 0.45, "charge": -0.68, "hydrogen_bonds_accepted": 0, "angle_from_the_leaving_atom": 89}]}, {"point": "saddle 4", "what": "Between the two ends of its descents, H18 moves from N7 to N5.", "unstable_mode_per_cm": "1077i", "that_mode_mostly_changes": ["N7–H18", "N5–H18"], "free_energy_at_25_C_kJ_per_mol": {"ωB97M-V": 42.0, "PBE0-D3(BJ)": 35.0, "r²SCAN-D4": 28.9, "LC-ωPBE-D3(BJ)": 44.0, "CCSD(T)": 45.3, "ωB97M-V in C-PCM": 37.0}, "energy_without_thermal_terms_by_ωB97M-V_kJ_per_mol": -34.0, "centre": "Si2", "centre's_charge": 1.89, "centre's_neighbours": [{"atoms": "Si2–N5", "group": "NH₃, which leaves", "length_ang": 1.804, "bond_order": 0.6, "charge": -0.9, "hydrogen_bonds_accepted": 0}, {"atoms": "Si2–O1", "group": "OH", "length_ang": 1.675, "bond_order": 0.72, "charge": -0.92, "hydrogen_bonds_accepted": 0, "angle_from_the_leaving_atom": 122}, {"atoms": "Si2–O3", "group": "OH", "length_ang": 1.754, "bond_order": 0.55, "charge": -0.87, "hydrogen_bonds_accepted": 2, "angle_from_the_leaving_atom": 88}, {"atoms": "Si2–O4", "group": "OH", "length_ang": 1.687, "bond_order": 0.68, "charge": -0.89, "hydrogen_bonds_accepted": 1, "angle_from_the_leaving_atom": 118}, {"atoms": "Si2–F6", "group": "F", "length_ang": 1.741, "bond_order": 0.48, "charge": -0.66, "hydrogen_bonds_accepted": 0, "angle_from_the_leaving_atom": 87}], "other_changing_bonds": [{"atoms": "N5–H18", "length_ang": 1.286, "bond_order": 0.45}, {"atoms": "N7–H18", "length_ang": 1.322, "bond_order": 0.42}]}, "intermediate 1", "saddle 2", "the products' complex"], "barrier_at_25_C_kJ_per_mol": {"ωB97M-V": 53.1, "PBE0-D3(BJ)": 53.3, "r²SCAN-D4": 48.9, "LC-ωPBE-D3(BJ)": 61.0, "CCSD(T)": 59.1, "ωB97M-V in C-PCM": 46.2}}, "a_third_path": {"mechanism": "associative: the centre takes a new group, and the bond breaks afterwards", "points": ["the reactants' complex", {"point": "saddle 5", "what": "Between the two ends of its descents, Si2–F6 forms.", "unstable_mode_per_cm": "143i", "that_mode_mostly_changes": ["Si2–F6"], "free_energy_at_25_C_kJ_per_mol": {"ωB97M-V": 53.5, "PBE0-D3(BJ)": 50.4, "r²SCAN-D4": 41.2, "LC-ωPBE-D3(BJ)": 57.7, "CCSD(T)": 60.7, "ωB97M-V in C-PCM": 55.0}, "energy_without_thermal_terms_by_ωB97M-V_kJ_per_mol": -33.1, "centre": "Si2", "centre's_charge": 1.86, "centre's_neighbours": [{"atoms": "Si2–N5", "group": "NH₃, which leaves", "length_ang": 1.885, "bond_order": 0.47, "charge": -0.78, "hydrogen_bonds_accepted": 0}, {"atoms": "Si2–O1", "group": "OH", "length_ang": 1.652, "bond_order": 0.73, "charge": -0.93, "hydrogen_bonds_accepted": 0, "angle_from_the_leaving_atom": 94}, {"atoms": "Si2–O3", "group": "O", "length_ang": 1.577, "bond_order": 0.98, "charge": -1.08, "hydrogen_bonds_accepted": 2, "angle_from_the_leaving_atom": 102}, {"atoms": "Si2–O4", "group": "OH", "length_ang": 1.652, "bond_order": 0.73, "charge": -0.92, "hydrogen_bonds_accepted": 0, "angle_from_the_leaving_atom": 94}, {"atoms": "Si2–F6", "group": "F", "length_ang": 2.377, "bond_order": 0.16, "charge": -0.68, "hydrogen_bonds_accepted": 2, "angle_from_the_leaving_atom": 166}]}, {"point": "intermediate 3", "what": "an adduct", "molecules": "SiH₅NO₃F⁻ + NH₄⁺ + 3 H₂O", "free_energy_at_25_C_kJ_per_mol": {"ωB97M-V": 8.6, "PBE0-D3(BJ)": 4.3, "r²SCAN-D4": -4.4, "LC-ωPBE-D3(BJ)": 10.1, "CCSD(T)": 10.5, "ωB97M-V in C-PCM": 6.9}, "energy_without_thermal_terms_by_ωB97M-V_kJ_per_mol": -70.8, "centre": "Si2", "centre's_charge": 1.87, "centre's_neighbours": [{"atoms": "Si2–N5", "group": "NH₃, which leaves", "length_ang": 1.996, "bond_order": 0.39, "charge": -0.76, "hydrogen_bonds_accepted": 0}, {"atoms": "Si2–O1", "group": "OH", "length_ang": 1.692, "bond_order": 0.66, "charge": -0.9, "hydrogen_bonds_accepted": 1, "angle_from_the_leaving_atom": 85}, {"atoms": "Si2–O3", "group": "O", "length_ang": 1.622, "bond_order": 0.82, "charge": -1.01, "hydrogen_bonds_accepted": 3, "angle_from_the_leaving_atom": 91}, {"atoms": "Si2–O4", "group": "OH", "length_ang": 1.681, "bond_order": 0.69, "charge": -0.93, "hydrogen_bonds_accepted": 0, "angle_from_the_leaving_atom": 85}, {"atoms": "Si2–F6", "group": "F", "length_ang": 1.73, "bond_order": 0.49, "charge": -0.66, "hydrogen_bonds_accepted": 0, "angle_from_the_leaving_atom": 173}]}, {"point": "saddle 6", "what": "Between the two ends of its descents, H16 moves from N7 to O3.", "unstable_mode_per_cm": "742i", "that_mode_mostly_changes": ["O3–H16", "N7–H16"], "free_energy_at_25_C_kJ_per_mol": {"ωB97M-V": 5.6, "PBE0-D3(BJ)": 2.6, "r²SCAN-D4": -7.9, "LC-ωPBE-D3(BJ)": 8.0, "CCSD(T)": 8.6, "ωB97M-V in C-PCM": 4.6}, "energy_without_thermal_terms_by_ωB97M-V_kJ_per_mol": -69.5, "note": "By ωB97M-V, with the thermal terms, it lies under a neighbouring minimum, and so is no barrier from that side.", "centre": "Si2", "centre's_charge": 1.88, "centre's_neighbours": [{"atoms": "Si2–N5", "group": "NH₃, which leaves", "length_ang": 1.974, "bond_order": 0.41, "charge": -0.77, "hydrogen_bonds_accepted": 0}, {"atoms": "Si2–O1", "group": "OH", "length_ang": 1.676, "bond_order": 0.7, "charge": -0.93, "hydrogen_bonds_accepted": 0, "angle_from_the_leaving_atom": 86}, {"atoms": "Si2–O3", "group": "O", "length_ang": 1.631, "bond_order": 0.78, "charge": -0.98, "hydrogen_bonds_accepted": 3, "angle_from_the_leaving_atom": 91}, {"atoms": "Si2–O4", "group": "OH", "length_ang": 1.677, "bond_order": 0.7, "charge": -0.93, "hydrogen_bonds_accepted": 0, "angle_from_the_leaving_atom": 86}, {"atoms": "Si2–F6", "group": "F", "length_ang": 1.751, "bond_order": 0.47, "charge": -0.63, "hydrogen_bonds_accepted": 1, "angle_from_the_leaving_atom": 175}], "other_changing_bonds": [{"atoms": "O3–H16", "length_ang": 1.248, "bond_order": 0.39}, {"atoms": "N7–H16", "length_ang": 1.251, "bond_order": 0.47}]}, "intermediate 1", "saddle 2", "the products' complex"], "barrier_at_25_C_kJ_per_mol": {"ωB97M-V": 53.5, "PBE0-D3(BJ)": 50.4, "r²SCAN-D4": 41.2, "LC-ωPBE-D3(BJ)": 57.7, "CCSD(T)": 60.7, "ωB97M-V in C-PCM": 55.0}}, "ways_into_side_wells": [{"from": "the reactants' complex", "to": "an adduct", "point": "saddle 7", "what": "Between the two ends of its descents, Si2–O10 forms and H19 moves from N7 to O1.", "unstable_mode_per_cm": "616i", "that_mode_mostly_changes": ["O1–H19", "N7–H19"], "free_energy_at_25_C_kJ_per_mol": {"ωB97M-V": 58.4, "PBE0-D3(BJ)": 51.2, "r²SCAN-D4": 42.0, "LC-ωPBE-D3(BJ)": 60.2, "CCSD(T)": 66.0, "ωB97M-V in C-PCM": 55.7}, "energy_without_thermal_terms_by_ωB97M-V_kJ_per_mol": -20.6, "centre": "Si2", "centre's_charge": 1.84, "centre's_neighbours": [{"atoms": "Si2–N5", "group": "NH₃, which leaves", "length_ang": 1.941, "bond_order": 0.43, "charge": -0.77, "hydrogen_bonds_accepted": 0}, {"atoms": "Si2–O1", "group": "O", "length_ang": 1.598, "bond_order": 0.91, "charge": -1.09, "hydrogen_bonds_accepted": 1, "angle_from_the_leaving_atom": 95}, {"atoms": "Si2–O3", "group": "OH", "length_ang": 1.654, "bond_order": 0.73, "charge": -0.95, "hydrogen_bonds_accepted": 0, "angle_from_the_leaving_atom": 89}, {"atoms": "Si2–O4", "group": "OH", "length_ang": 1.671, "bond_order": 0.69, "charge": -0.93, "hydrogen_bonds_accepted": 0, "angle_from_the_leaving_atom": 88}, {"atoms": "Si2–O10", "group": "OH₂", "length_ang": 2.031, "bond_order": 0.33, "charge": -0.72, "hydrogen_bonds_accepted": 0, "angle_from_the_leaving_atom": 174}], "other_changing_bonds": [{"atoms": "O1–H19", "length_ang": 1.278, "bond_order": 0.36}, {"atoms": "N7–H19", "length_ang": 1.223, "bond_order": 0.5}]}, {"from": "an adduct", "to": "an adduct", "point": "saddle 8", "what": "Between the two ends of its descents, H16 moves from O10 to N7.", "unstable_mode_per_cm": "407i", "that_mode_mostly_changes": ["N7–H16", "O10–H16"], "free_energy_at_25_C_kJ_per_mol": {"ωB97M-V": 41.3, "PBE0-D3(BJ)": 38.2, "r²SCAN-D4": 28.2, "LC-ωPBE-D3(BJ)": 42.9, "CCSD(T)": 49.0, "ωB97M-V in C-PCM": 29.5}, "energy_without_thermal_terms_by_ωB97M-V_kJ_per_mol": -37.9, "centre": "Si2", "centre's_charge": 1.86, "centre's_neighbours": [{"atoms": "Si2–N5", "group": "NH₃, which leaves", "length_ang": 1.952, "bond_order": 0.43, "charge": -0.77, "hydrogen_bonds_accepted": 0}, {"atoms": "Si2–O1", "group": "OH", "length_ang": 1.667, "bond_order": 0.69, "charge": -0.95, "hydrogen_bonds_accepted": 0, "angle_from_the_leaving_atom": 89}, {"atoms": "Si2–O3", "group": "OH", "length_ang": 1.664, "bond_order": 0.72, "charge": -0.92, "hydrogen_bonds_accepted": 0, "angle_from_the_leaving_atom": 88}, {"atoms": "Si2–O4", "group": "OH", "length_ang": 1.662, "bond_order": 0.73, "charge": -0.94, "hydrogen_bonds_accepted": 0, "angle_from_the_leaving_atom": 87}, {"atoms": "Si2–O10", "group": "OH₂", "length_ang": 1.838, "bond_order": 0.48, "charge": -0.79, "hydrogen_bonds_accepted": 0, "angle_from_the_leaving_atom": 177}], "other_changing_bonds": [{"atoms": "N7–H16", "length_ang": 1.387, "bond_order": 0.35}, {"atoms": "O10–H16", "length_ang": 1.136, "bond_order": 0.5}]}, {"from": "the reactants' complex", "to": "an adduct", "point": "saddle 9", "what": "Between the two ends of its descents, Si2–O10 forms, H19 moves from N7 to O1 and H20 moves from O10 to F6.", "unstable_mode_per_cm": "143i", "that_mode_mostly_changes": ["Si2–O10"], "free_energy_at_25_C_kJ_per_mol": {"ωB97M-V": 64.3, "PBE0-D3(BJ)": 60.4, "r²SCAN-D4": 52.3, "LC-ωPBE-D3(BJ)": 68.2, "CCSD(T)": 73.1, "ωB97M-V in C-PCM": 59.3}, "energy_without_thermal_terms_by_ωB97M-V_kJ_per_mol": -17.1, "centre": "Si2", "centre's_charge": 1.88, "centre's_neighbours": [{"atoms": "Si2–N5", "group": "NH₃, which leaves", "length_ang": 1.884, "bond_order": 0.49, "charge": -0.77, "hydrogen_bonds_accepted": 0}, {"atoms": "Si2–O1", "group": "OH", "length_ang": 1.607, "bond_order": 0.84, "charge": -0.96, "hydrogen_bonds_accepted": 0, "angle_from_the_leaving_atom": 96}, {"atoms": "Si2–O3", "group": "OH", "length_ang": 1.626, "bond_order": 0.78, "charge": -0.94, "hydrogen_bonds_accepted": 0, "angle_from_the_leaving_atom": 95}, {"atoms": "Si2–O4", "group": "OH", "length_ang": 1.646, "bond_order": 0.74, "charge": -0.91, "hydrogen_bonds_accepted": 0, "angle_from_the_leaving_atom": 92}, {"atoms": "Si2–O10", "group": "OH₂", "length_ang": 2.32, "bond_order": 0.21, "charge": -0.73, "hydrogen_bonds_accepted": 1, "angle_from_the_leaving_atom": 174}], "other_changing_bonds": [{"atoms": "O1–H19", "length_ang": 1.049, "bond_order": 0.61}, {"atoms": "F6–H20", "length_ang": 1.464, "bond_order": 0.18}, {"atoms": "N7–H19", "length_ang": 1.556, "bond_order": 0.24}, {"atoms": "O10–H20", "length_ang": 1.026, "bond_order": 0.66}]}], "net_reaction": {"about": "That bond's reaction with the neutral reagent, between separate molecules in the continuum with no explicit water, each at 1 mol/L but for water, which is pure. Against eight measured equilibria, ωB97M-V's net reactions are 28 kJ/mol (109%) too favourable for the four in which HF replaces a borate's OH, and 6 (47%) off on average for the rest. Against the NBS tables (Wagman et al., J. Phys. Chem. Ref. Data 11, Suppl. 2, 1982), ωB97M-V in SMD hydrates a lone HF 14 kJ/mol (43%) too weakly, and a water 4 kJ/mol (16%) too strongly, which by itself makes the side with HF too high.", "smiles": "F + N[Si](O)(O)O >> N + O[Si](O)(O)F", "free_energy_at_25_C_kJ_per_mol": {"ωB97M-V": -78.5, "PBE0-D3(BJ)": -75.1, "r²SCAN-D4": -83.5, "LC-ωPBE-D3(BJ)": -74.2, "CCSD(T)": -80.0, "ωB97M-V in C-PCM": -81.8}, "energy_without_thermal_terms_by_ωB97M-V_kJ_per_mol": -76.3}, "other_saddles_or_held_points": {"about": "These are the structures' own B3LYP-D4 energies, with no thermal terms, above the reactants' complex. None is on the paths above.", "list": [{"between": ["the products' complex", "intermediate 3"], "is_a_saddle": true, "energy_kJ_per_mol": 22.6, "changing_bonds_ang": ["Si–N 2.31"]}]}, "starts_in_the_search": 9800, "series": ["Si–NH₂, with NH₂ or OH on the centre, in which what changes is the number of OH groups on the centre", "Si(OH)₃ bound to N, in which what changes is the group that leaves", "M(OH)₃–NH₂, in which what changes is the element M", "Si(OH)₃–NH₂ with each etchant"], "structures_ang": {"the separate cluster": ["N -0.417 1.092 0.897", "Si 0.075 -0.104 -0.197", "O 1.586 -0.743 -0.027", "O -1.065 -1.280 -0.042", "O 0.206 0.508 -1.717", "H -0.840 0.843 1.788", "H 0.068 1.985 0.951", "H 1.810 -1.150 0.822", "H -0.874 -2.156 -0.409", "H -0.549 1.004 -2.066"], "the reactants' complex": ["O -0.365 2.314 1.258", "Si -0.233 1.223 0.051", "O 1.014 0.260 0.071", "O -0.559 2.059 -1.313", "N -1.723 0.131 0.227", "F -1.684 -1.495 -1.900", "N 0.820 -2.077 -1.251", "O 0.718 1.541 3.607", "O -0.965 0.455 -3.437", "O 1.989 -0.535 2.387", "H 0.003 2.062 2.147", "H -0.180 -2.011 -1.584", "H -0.655 1.529 -2.151", "H -1.793 -0.542 -0.589", "H -1.686 -0.438 1.081", "H 0.942 -2.892 -0.643", "H 1.010 -1.176 -0.713", "H -1.253 -0.352 -2.920", "H 1.455 -2.160 -2.050", "H 1.221 0.749 3.281", "H 0.064 1.190 4.229", "H -0.151 0.192 -3.892", "H -2.603 0.659 0.264", "H 2.953 -0.436 2.358", "H 1.663 -0.249 1.480"], "saddle 1": ["O 0.582 -2.114 -0.814", "Si 0.812 -1.016 0.390", "O 1.379 0.425 0.060", "O 0.017 -1.312 1.814", "N 2.387 -1.872 1.011", "F -1.286 -0.259 -0.152", "N 0.019 1.823 -1.666", "O 0.637 2.384 1.795", "O -1.671 -1.492 -2.369", "O -2.079 1.860 1.157", "H -0.179 -1.991 -1.423", "H 0.009 2.818 -1.423", "H -0.905 -1.015 1.776", "H 3.124 -1.864 0.298", "H 2.774 -1.399 1.835", "H 0.637 1.251 -0.959", "H -0.932 1.446 -1.596", "H -2.379 -2.150 -2.301", "H 0.358 1.717 -2.627", "H 0.978 1.664 1.202", "H -0.335 2.308 1.682", "H -1.728 -0.954 -1.533", "H 2.241 -2.853 1.275", "H -2.635 1.566 1.893", "H -1.827 1.029 0.672"], "intermediate 1": ["O -0.105 0.513 -0.276", "Si 0.112 -0.990 -0.947", "O 1.268 -2.014 -0.286", "O -0.995 -1.576 -2.052", "N -1.098 -1.692 0.431", "F 1.176 -0.440 -2.162", "N 1.089 2.673 -1.267", "O -2.655 1.443 0.262", "O 0.346 0.840 2.422", "O 1.722 -1.625 2.502", "H 2.107 2.577 -1.295", "H 2.121 -1.990 -0.743", "H -0.743 -1.433 -2.976", "H -2.026 -1.264 0.376", "H -1.232 -2.704 0.345", "H 0.789 2.884 -2.222", "H 0.886 3.503 -0.704", "H -0.749 -1.519 1.378", "H 0.378 1.317 -0.699", "H -3.147 1.394 -0.570", "H -1.753 1.120 0.036", "H -0.519 0.830 2.858", "H 0.144 0.762 1.458", "H 1.636 -1.843 1.551", "H 1.250 -0.767 2.579"], "saddle 2": ["O 1.032 -1.225 -2.491", "Si 1.226 -0.706 -0.942", "O 0.986 -1.786 0.244", "O 0.800 0.830 -0.617", "N -1.470 -0.806 -1.124", "F 2.863 -0.645 -0.938", "N 2.532 2.783 -0.932", "O -1.302 -2.696 1.321", "O -0.719 1.569 1.506", "O -2.369 -0.423 2.364", "H 0.109 -1.345 -2.755", "H 0.092 -2.080 0.560", "H 1.504 1.586 -0.748", "H -1.964 -1.689 -1.270", "H -1.788 -0.445 -0.223", "H 3.281 2.756 -0.235", "H 2.084 3.699 -0.848", "H 2.983 2.758 -1.850", "H -1.816 -0.154 -1.831", "H -1.052 -3.266 2.063", "H -1.732 -1.903 1.734", "H -0.158 1.279 0.742", "H -0.090 1.805 2.204", "H -3.249 -0.212 2.017", "H -1.784 0.316 2.051"], "the products' complex": ["O 1.612 0.923 0.080", "Si 2.052 -0.586 -0.129", "O 2.031 -1.527 1.208", "O 1.273 -1.338 -1.372", "N -0.342 -1.926 2.428", "F 3.623 -0.680 -0.572", "N 0.400 2.197 -1.884", "O -0.543 1.493 1.476", "O -1.094 -0.218 -2.179", "O -2.425 0.066 0.153", "H 1.024 2.498 -2.639", "H 1.135 -1.675 1.666", "H 0.421 -0.952 -1.689", "H -0.303 -2.649 3.151", "H -0.676 -1.072 2.880", "H 0.961 1.727 -1.081", "H -0.263 1.484 -2.239", "H -1.067 -2.211 1.766", "H -0.120 3.009 -1.537", "H 0.315 1.256 1.004", "H -0.409 1.239 2.401", "H -1.635 -0.664 -2.847", "H -1.653 -0.168 -1.356", "H -1.754 0.553 0.703", "H -2.563 -0.779 0.607"], "saddle 3": ["O -2.120 1.502 1.138", "Si -0.890 0.400 1.099", "O -0.783 0.008 2.731", "O 0.633 1.066 0.907", "N -1.143 -1.212 0.522", "F -0.884 0.790 -1.084", "N 1.481 -2.039 -0.361", "O -2.680 2.599 -1.462", "O 0.935 -0.354 -2.584", "O 2.850 -0.417 1.595", "H -2.392 1.928 0.301", "H -0.595 0.743 3.330", "H 0.776 1.388 0.004", "H -1.604 -1.309 -0.380", "H -1.558 -1.854 1.198", "H 2.165 -1.610 0.293", "H 1.688 -3.032 -0.503", "H 0.515 -1.902 0.040", "H 1.494 -1.523 -1.266", "H -3.476 2.214 -1.858", "H -1.988 1.889 -1.524", "H 0.243 0.123 -2.052", "H 1.575 0.328 -2.838", "H 2.107 0.209 1.418", "H 3.651 0.064 1.338"], "intermediate 2": ["O -2.714 2.017 1.396", "Si -1.490 1.342 0.446", "O -1.071 0.207 1.714", "O 0.038 2.094 0.541", "N -1.716 0.016 -0.678", "F -1.903 2.463 -0.857", "N 0.784 -0.784 -1.809", "O 1.079 -1.424 1.569", "O 0.795 -3.287 -0.390", "O 2.313 0.674 0.140", "H -3.163 2.755 0.958", "H -0.974 0.624 2.581", "H 0.105 2.851 -0.059", "H -2.308 0.201 -1.485", "H -1.963 -0.885 -0.271", "H 1.526 -0.236 -1.338", "H 0.877 -1.780 -1.528", "H -0.158 -0.434 -1.458", "H 0.854 -0.686 -2.826", "H 1.718 -0.805 1.158", "H 0.252 -0.873 1.623", "H 0.905 -2.684 0.392", "H 1.580 -3.856 -0.385", "H 1.534 1.259 0.336", "H 3.100 1.230 0.232"], "saddle 4": ["O -2.602 1.488 0.710", "Si -1.288 0.903 -0.148", "O -0.341 0.725 1.317", "O -0.154 1.968 -0.798", "N -1.060 -0.861 -0.452", "F -2.194 0.962 -1.634", "N 1.006 -1.244 -1.997", "O 2.552 1.211 -0.825", "O 2.078 -0.543 1.349", "O -1.201 -1.103 3.188", "H -3.363 1.706 0.152", "H -0.176 1.558 1.782", "H -0.392 2.294 -1.679", "H -1.845 -1.287 -0.950", "H -0.887 -1.414 0.391", "H 1.687 -0.493 -1.824", "H 1.465 -2.140 -1.810", "H -0.044 -1.060 -1.215", "H 0.749 -1.224 -2.987", "H 2.559 0.591 -0.064", "H 1.630 1.553 -0.821", "H 1.938 -1.437 1.003", "H 1.177 -0.131 1.353", "H -0.895 -0.431 2.532", "H -0.398 -1.589 3.426"], "saddle 5": ["O 0.178 -1.741 1.888", "Si 0.870 -1.199 0.489", "O 1.073 0.348 0.255", "O 0.779 -2.218 -0.808", "N 2.601 -1.766 0.976", "F -1.443 -1.026 -0.030", "N -0.124 1.689 -1.685", "O 0.187 2.107 2.011", "O -1.992 -0.325 -2.450", "O -2.336 1.225 1.065", "H -0.790 -1.672 1.847", "H 0.539 1.981 -2.409", "H -0.107 -2.230 -1.203", "H 3.285 -1.577 0.234", "H 2.939 -1.279 1.813", "H 0.384 1.143 -0.901", "H -0.575 2.521 -1.293", "H -2.924 -0.067 -2.503", "H -0.851 1.069 -2.102", "H 0.578 1.447 1.361", "H 0.471 2.976 1.691", "H -1.857 -0.645 -1.513", "H 2.655 -2.772 1.178", "H -1.522 1.628 1.434", "H -2.015 0.383 0.655"], "intermediate 3": ["O -2.079 -0.475 -1.033", "Si -0.508 -1.013 -0.708", "O 0.401 -0.246 0.394", "O 0.170 -2.163 -1.731", "N 0.041 0.301 -2.106", "F -1.103 -2.233 0.365", "N 0.522 -1.171 2.763", "O -2.402 2.301 -0.575", "O 2.971 0.213 -0.163", "O 0.043 2.343 0.807", "H -2.753 -0.951 -0.525", "H 0.454 -0.769 1.695", "H 0.077 -3.068 -1.401", "H -0.378 0.118 -3.022", "H 1.057 0.296 -2.234", "H -0.413 -1.249 3.174", "H 0.953 -2.100 2.766", "H 3.068 1.175 -0.122", "H 1.086 -0.550 3.351", "H -2.395 1.340 -0.773", "H -1.556 2.431 -0.089", "H 2.006 0.048 0.038", "H -0.217 1.256 -1.844", "H 0.206 1.365 0.642", "H 0.751 2.800 0.330"], "saddle 6": ["O 0.895 -1.617 2.165", "Si 0.112 -1.163 0.754", "O 0.509 0.225 -0.007", "O -0.929 -2.244 0.006", "N 1.552 -2.128 -0.190", "F -1.203 -0.448 1.663", "N -0.200 2.430 0.932", "O 2.673 0.813 -1.468", "O -1.141 0.800 -2.090", "O -3.068 0.851 0.001", "H 0.441 -1.334 2.971", "H 0.042 2.527 1.921", "H -1.860 -2.119 0.240", "H 2.473 -1.730 0.015", "H 1.593 -3.120 0.061", "H 0.154 1.316 0.483", "H -1.216 2.526 0.843", "H -0.481 0.525 -1.401", "H 0.239 3.201 0.422", "H 1.869 0.571 -0.931", "H 2.347 0.885 -2.377", "H -1.230 0.032 -2.674", "H 1.432 -2.082 -1.206", "H -2.500 0.422 0.669", "H -2.502 0.859 -0.802"], "saddle 7": ["O 0.336 -1.083 -0.908", "Si -0.791 -0.025 -1.312", "O -0.420 1.554 -1.635", "O -2.409 -0.437 -1.362", "N -0.711 -0.401 -3.215", "F 0.866 1.233 1.928", "N 0.485 -2.351 1.242", "O 0.705 3.209 0.245", "O 2.269 -0.695 2.954", "O -1.091 0.421 0.647", "H -0.423 -2.405 1.711", "H 0.116 3.881 0.620", "H -2.870 -0.483 -0.513", "H -1.350 0.178 -3.769", "H -0.943 -1.378 -3.417", "H -0.097 2.146 -0.914", "H 1.152 -1.889 1.883", "H 0.231 -0.239 -3.582", "H 0.393 -1.720 0.199", "H -0.265 0.716 1.188", "H 0.821 2.531 0.964", "H 1.788 0.087 2.565", "H 3.167 -0.644 2.596", "H 0.807 -3.308 1.072", "H -1.765 1.100 0.814"], "saddle 8": ["O 0.811 -0.433 0.730", "Si 0.755 0.547 -0.617", "O 1.782 1.856 -0.602", "O -0.140 0.092 -1.942", "N 2.219 -0.487 -1.390", "F -2.584 0.247 -0.889", "N -0.636 2.081 2.495", "O 0.395 -3.063 -1.237", "O -1.602 -1.794 0.366", "O -0.635 1.565 0.025", "H -0.951 1.276 3.043", "H 1.378 2.688 -0.317", "H -1.115 0.161 -1.810", "H 3.060 -0.485 -0.806", "H 1.903 -1.462 -1.473", "H -0.645 1.796 1.137", "H -1.243 2.870 2.735", "H 2.500 -0.170 -2.322", "H -0.037 -0.890 0.910", "H -0.320 -2.685 -0.679", "H 0.668 -3.868 -0.771", "H -2.240 -2.254 0.931", "H -2.106 -1.064 -0.098", "H 0.307 2.314 2.816", "H -1.524 1.163 -0.234"], "saddle 9": ["O 0.411 -1.177 -0.817", "Si -0.467 0.069 -1.326", "O 0.196 1.545 -1.485", "O -2.109 -0.038 -1.336", "N -0.368 -0.345 -3.162", "F 1.162 1.129 2.313", "N 1.434 -1.640 1.532", "O 1.781 2.649 0.354", "O -2.119 -1.661 1.939", "O -0.820 0.589 0.907", "H 0.869 -2.247 2.129", "H 1.542 3.560 0.580", "H -2.573 -0.021 -0.487", "H -0.881 0.325 -3.746", "H -0.754 -1.273 -3.371", "H 0.734 1.968 -0.757", "H 1.508 -0.725 1.999", "H 0.602 -0.346 -3.498", "H 0.791 -1.350 0.145", "H -0.009 0.803 1.498", "H 1.593 2.107 1.179", "H -1.648 -0.867 1.598", "H -1.850 -2.373 1.340", "H 2.369 -2.049 1.485", "H -1.396 1.366 0.986"]}, "run_times": ["search by a learned potential (OrbMol-v2) plus a model of solvation (25 atoms): 622 s on 32 vCPUs (AMD EPYC).", "convergence of saddles, with the descents to their ends, by B3LYP-D4 in C-PCM water, in PySCF, 10 runs (25 atoms): 215 to 809 s each on 8 vCPUs (AMD EPYC, Intel Xeon).", "relaxation of the lowest candidates by B3LYP-D4 in C-PCM water, in PySCF, 5 runs (25 atoms): 267 to 399 s each on 8 vCPUs (AMD EPYC, Intel Xeon).", "vibrations by B3LYP-D4 in C-PCM water, in PySCF, 14 runs (25 atoms): 461 to 807 s each on 16 vCPUs (AMD EPYC, Intel Xeon).", "def2-TZVPD single points in PySCF, in four functionals in SMD water, and in ωB97M-V also in C-PCM and a vacuum, 20 runs (2 to 25 atoms): 11 to 1,005 s each on 4 vCPUs (AMD EPYC, Intel Xeon).", "search by a learned potential (OrbMol-v2) plus a model of solvation, 4 runs (2 to 10 atoms): 11 to 237 s each on 4 vCPUs (AMD EPYC).", "relaxation of the lowest candidates by B3LYP-D4 in C-PCM water, in PySCF, 9 runs (2 to 15 atoms): 12 to 224 s each on 4 vCPUs (AMD EPYC, Intel Xeon).", "vibrations by B3LYP-D4 in C-PCM water, in PySCF, 5 runs (2 to 15 atoms): 7 to 250 s each on 4 vCPUs (AMD EPYC).", "search by a learned potential (OrbMol-v2) plus a model of solvation, 2 runs (15 atoms): 243 to 397 s each on 16 vCPUs (AMD EPYC)."]}